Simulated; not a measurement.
{"formula": "Sc2TiNiIr2Al3", "space_group": "Amm2", "property": "Bader charges", "method": {"name": "r²SCAN, with Bader's analysis of the density", "program": "our DFT code", "known_error": "In our tests on over 100 crystals, our DFT code's and VASP's mean charges of an element differed by 0.01 e in the median, and by about 0.3 e at most, in perchlorates, where our DFT code's match a calculation with all the electrons."}, "notes": ["Sites are numbered by element in the order of the structure's list, and are given only where an element's atoms differ by 0.05 e or more.", "A Bader charge is not an oxidation state: in a salt it's usually smaller, and in an alloy it also counts how the atoms share the space.", "Our own script averages the atoms' charges, and gives any maximum of the density on a bond between two like atoms of a non-metal or metalloid to those atoms.", "Electrons between the atoms, as in an electride, count as an atom's unless the density has a maximum there.", "The values leave out spin–orbit coupling."], "structure": {"cell": {"a": 3.185, "b": 12.319, "c": 7.255}, "sites": [["Sc", "4d", 0, 0.2009, 0], ["Ti", "2a", 0, 0, 0.4089], ["Ni", "2a", 0, 0, 0.8008], ["Ir", "4e", 0.5, 0.1569, 0.3065], ["Al", "2b", 0.5, 0, 0.0584], ["Al", "4e", 0.5, 0.1261, 0.6715]], "relaxed_in": "r²SCAN", "starting_structure": "a calculated one from the Open Quantum Materials Database"}, "values": {"mean_charges_e": {"Sc": 1.56, "Ti": 1.47, "Ni": -3.05, "Ir": -2.79, "Al": 1.35}, "charges_of_unlike_sites_e": {"Al1": 1.46, "Al2": 1.29}, "mean_basin_volumes_Å3": {"Sc": 10.3, "Ti": 9.9, "Ni": 25.4, "Ir": 28.9, "Al": 9.6}}, "ground_state": {"method": "r²SCAN", "program": "our DFT code", "energy_above_hull_meV_per_atom": 89, "magnetic_order": "none"}, "run_times": {"this_property": ["Our DFT code, r²SCAN single point with Bader charges (9 atoms, 600 k-points): 57 s on 4 vCPUs (AMD EPYC)."]}}